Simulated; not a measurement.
{"formula": "YbRh", "space_group": "Pm-3m", "property": "Bader charges", "method": {"name": "r²SCAN, with Bader's analysis of the density", "program": "our DFT code", "known_error": "In our tests on over 100 crystals, our DFT code's and VASP's mean charges of an element differed by 0.01 e in the median, and by about 0.3 e at most, in perchlorates, where our DFT code's match a calculation with all the electrons."}, "notes": ["A Bader charge is not an oxidation state: in a salt it's usually smaller, and in an alloy it also counts how the atoms share the space.", "Our own script averages the atoms' charges, and gives any maximum of the density on a bond between two like atoms of a non-metal or metalloid to those atoms.", "Electrons between the atoms, as in an electride, count as an atom's unless the density has a maximum there.", "The values leave out spin–orbit coupling.", "The remaining notes are on the crystal's structure and ground state.", "r²SCAN binds trivalent Yb too weakly, by about 0.6 eV for each Yb atom beyond its usual error, and divalent YbCl₂ by 0.4, in our tests against measurement. It also puts Yb's filled 4f levels too high, which narrows the gap of a compound of divalent Yb or closes it.", "r²SCAN can give a metal moments that are too large, or that the real one lacks, and can choose the wrong order."], "structure": {"cell": {"a": 3.361}, "sites": [["Yb", "1a", 0, 0, 0], ["Rh", "1b", 0.5, 0.5, 0.5]], "relaxed_in": "r²SCAN", "starting_structure": "a calculated one from the Materials Project"}, "values": {"mean_charges_e": {"Yb": 1.36, "Rh": -1.36}, "mean_basin_volumes_Å3": {"Yb": 14.5, "Rh": 23.4}}, "ground_state": {"method": "r²SCAN", "program": "our DFT code", "energy_above_hull_meV_per_atom": 0, "magnetic_order": "ferromagnetic"}, "run_times": {"this_property": ["Our DFT code, r²SCAN single point with Bader charges (2 atoms, 6,912 k-points, spin-polarised): 37 s on 4 vCPUs (AMD EPYC)."]}}